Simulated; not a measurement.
{"formula": "Tl2AgCaBr5", "space_group": "Cmc2_1", "property": "band gap", "method": {"name": "HSE06, without phonons or spin–orbit coupling, but for the values that name the coupling", "program": "dft", "known_error": "In our tests on ten halides of Tl or Pb, HSE06 without spin–orbit coupling missed the measured gap by 0.3 eV on average, either way."}, "notes": ["HSE06's band edges were sought on its k-mesh, at points where the ground state's bands lie at or near their edges, and where its own levels pointed to a narrower gap. So a place that symmetry doesn't fix is usually taken from those bands, and is only rough.", "The change that spin–orbit coupling makes to the gap is from HSE06 made self-consistent with it.", "In our tests on five halides of Tl or Pb, HSE06's gap with the coupling was 0.4 to 1.0 eV narrower than the measured one.", "Coordinates of k are in the reciprocal axes of the conventional cell."], "caution": "The crystal's structure or ground state is in some doubt; see the notes after the results.", "values": {"band_gap_eV": 3.58, "gap_type": "indirect", "valence_top_at": "zone-boundary point k = (0, 1, 0)", "conduction_bottom_at": "near k = (0.48, 0.03, 0)", "least_direct_gap_eV": 3.76, "least_direct_gap_at": "zone-boundary point k = (0, 1, 0)", "band_gap_with_spin_orbit_eV": 3.26, "least_direct_gap_with_spin_orbit_eV": 3.53}, "structure": {"cell": {"a": 4.324, "b": 18.632, "c": 13.75}, "sites": [["Tl", "4a", 0, 0.1091, 0], ["Tl", "4a", 0, 0.1299, 0.3728], ["Ag", "4a", 0, 0.4765, 0.2381], ["Ca", "4a", 0, 0.2049, 0.6732], ["Br", "4a", 0, 0.052, 0.6342], ["Br", "4a", 0, 0.287, 0.0316], ["Br", "4a", 0, 0.3089, 0.3143], ["Br", "4a", 0, 0.3597, 0.6833], ["Br", "4a", 0, 0.4932, 0.9216]], "relaxed_in": "r²SCAN+rVV10", "starting_structure": "a calculated one from the Alexandria database"}, "ground_state": {"method": "r²SCAN+rVV10", "program": "dft", "energy_above_hull_meV_per_atom": 13, "band_gap_eV": 3.11, "band_gap_with_spin_orbit_eV": 2.78, "magnetic_order": "none"}, "notes_on_the_results": {"notes": ["The remaining notes are on the crystal's structure and ground state.", "The crystal's relaxation moved far from the starting structure."]}, "run_times": {"this_property": ["HSE06 single point with band energies, 2 runs (18 atoms, 10 k-points): 23 s (bands at 3 k-points) and 29 s (bands at 6 k-points) on 16 vCPUs (AMD EPYC).", "HSE06+SOC single point with band energies (18 atoms, 10 k-points, bands at 3 k-points): 3.6 min on 32 vCPUs (Intel Xeon).", "Together these used 2.1 vCPU-hours."]}}